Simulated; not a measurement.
{"formula": "Ca2NiRuSn4", "space_group": "Amm2", "property": "relaxed structure and formation energy", "method": {"name": "r²SCAN", "program": "dft", "known_error": "On alloys and other crystals with few anions or none in our tests, it missed measured formation enthalpies by 0.05 eV per atom and volumes by 1.5% on average. Its competing phases and elements may have used any of our builds. Put on one zero, their energies agreed within 0.13 meV per atom in nine of ten, but about one magnetic run in fifty ended in another state."}, "notes": ["A learned potential took the relaxation's first steps, and DFT finished it. No distortion of lower symmetry was looked for, except any that an order of spins or orbitals brings, so the crystal may be unstable against one.", "The values with spin–orbit coupling rest on a further run, with no atom moved. All the others leave it out.", "The hull is built from a list of measured and predicted phases of these elements, in the same method. Most of those were relaxed by a learned potential and then loosely by DFT, which in a few left the potential's cell as it was.", "In our tests the cohesive energies of 22 transition metals missed by 0.4 eV per atom on average, and a compound carries its elements' errors in proportion.", "The states at the Fermi level are averaged over about 0.1 eV.", "A label such as Ca1 counts that element's sites, in the structure's order.", "Our list of phases has no other structure of this formula, so none was compared.", "r²SCAN puts grey tin, the reference for Sn, about 0.1 eV per atom too far below white tin, the metal (against the real difference in Mehl et al., arXiv:2010.07168). So a metal's formation energy can be about 0.1 eV too high for each Sn atom, as our fit to measured intermetallics also finds, with a wide scatter. That changes its energy above the hull only where elemental Sn is a competing phase."], "values": {"formation_energy_eV_per_atom": -0.464, "energy_above_hull_meV_per_atom": 5, "cohesive_energy_eV_per_atom": 3.98, "band_gap_eV": 0.0, "states_at_fermi_level_per_eV_per_atom": 0.37, "unenhanced_sommerfeld_coefficient_mJ_per_K2_per_mol_of_atoms": 0.87, "density_g_per_cm3": 6.8, "volume_Å3_per_atom": 21.8, "magnetic_order": "none", "formation_energy_with_spin_orbit_eV_per_atom": -0.463, "band_gap_with_spin_orbit_eV": 0.0, "states_at_fermi_level_with_spin_orbit_per_eV_per_atom": 0.37, "dimensions_of_bonding": 3, "is_polar": true, "nearest_neighbours_Å": {"Ni–Sn": 2.66, "Ru–Sn": 2.72, "Ca–Ni": 3.03, "Ca–Ru": 3.03}, "neighbours": {"Ca1": "3 Ni (1 at 3.03 and 2 at 3.27 Å) and 10 Sn (4 at 3.19, 4 at 3.47 and 2 at 3.52 Å)", "Ca2": "3 Ru (1 at 3.03 and 2 at 3.27 Å) and 10 Sn (4 at 3.23 and 6 at 3.52 Å)", "Ni": "6 Sn (2 at 2.66 and 4 at 2.70 Å) and 3 Ca (1 at 3.03 and 2 at 3.27 Å)", "Ru": "6 Sn (4 at 2.72 and 2 at 2.74 Å) and 3 Ca (1 at 3.03 and 2 at 3.27 Å)", "Sn1": "2 Ni at 2.70 Å, 1 Ru at 2.74 Å, 4 Sn (1 at 2.92, 2 at 3.20 and 1 at 3.31 Å) and 5 Ca (2 at 3.23, 2 at 3.47 and 1 at 3.52 Å)", "Sn2": "1 Ni at 2.66 Å, 2 Ru at 2.72 Å, 4 Sn (1 at 3.06, 2 at 3.20 and 1 at 3.31 Å) and 5 Ca (2 at 3.19 and 3 at 3.52 Å)"}, "shortest_distances_of_other_pairs_Å": {"Ca–Ca": 3.96}, "lowest_mixture_of_other_formulas": [{"formula": "CaSn", "space_group": "Cmcm", "share_of_atoms": 0.442, "formation_energy_eV_per_atom": -0.75, "structure_is_from": "the Materials Project"}, {"formula": "CaRu4Sn6", "space_group": "I-42m", "share_of_atoms": 0.321, "formation_energy_eV_per_atom": -0.266, "structure_is_from": "OQMD"}, {"formula": "Ni6Sn5", "space_group": "C2/c", "share_of_atoms": 0.229, "formation_energy_eV_per_atom": -0.226, "structure_is_from": "our own calculations"}, {"formula": "Ru", "share_of_atoms": 0.008}], "energy_above_that_mixture_meV_per_atom": 5}, "structure": {"cell": {"a": 7.398, "b": 4.285, "c": 11.003}, "sites": [["Ca", "2a", 0, 0, 0], ["Ca", "2b", 0.5, 0, 0.1276], ["Ni", "2a", 0, 0, 0.2758], ["Ru", "2b", 0.5, 0, 0.8522], ["Sn", "4c", 0.1976, 0, 0.7091], ["Sn", "4c", 0.2934, 0, 0.4154]], "relaxed_in": "r²SCAN", "before_relaxation": {"source": "a calculated one from the Open Quantum Materials Database", "space_group": "Amm2", "cell": {"a": 7.483, "b": 4.313, "c": 11.04}, "sites": [["Ca", "2a", 0, 0, 0], ["Ca", "2b", 0.5, 0, 0.131], ["Ni", "2a", 0, 0, 0.276], ["Ru", "2b", 0.5, 0, 0.8547], ["Sn", "4c", 0.1987, 0, 0.7104], ["Sn", "4c", 0.2924, 0, 0.4183]]}}, "notes_on_the_results": {"notes": ["The formation energy is relative to fcc Ca, ferromagnetic fcc Ni, hcp Ru and grey Sn.", "No lower state came from starting with parallel or opposed spins."]}, "run_times": {"relaxation_and_ground_state": ["The learned potential PET-OMat, first guess at the structure, which DFT may not use (8 atoms): 11 s on 4 vCPUs (AMD EPYC).", "r²SCAN single point, 6 runs (8 atoms): from 16 s (240 k-points, light settings) to 40 s (540 k-points) on 4 vCPUs (AMD EPYC), summing to 2.6 min.", "r²SCAN single point, 4 runs (16 atoms, spin-polarised, light settings): from 24 s (120 k-points) to 35 s (128 k-points) on 16 vCPUs (AMD EPYC), summing to 2.0 min.", "r²SCAN relaxation, 2 runs (8 atoms): 15 s (240 k-points, 5 steps) and 19 s (540 k-points, 4 steps) on 16 vCPUs (AMD EPYC).", "r²SCAN single point with band energies (8 atoms, 300 k-points, bands at 244 k-points): 15 s on 16 vCPUs (AMD EPYC).", "r²SCAN single point with density of states (8 atoms, 108 k-points, 864-point k-mesh for the density of states): 42 s on 4 vCPUs (AMD EPYC).", "r²SCAN+SOC single point with density of states (8 atoms, 108 k-points, 864-point k-mesh for the density of states): 51 s on 16 vCPUs (AMD EPYC).", "Together these used 72 vCPU-minutes."]}}